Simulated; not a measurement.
{"formula": "La2Pt6GaB", "space_group": "I4mm", "property": "Bader charges", "method": {"name": "r²SCAN, with Bader's analysis of the density", "program": "our DFT code", "known_error": "In our tests on over 100 crystals, our DFT code's and VASP's mean charges of an element differed by 0.01 e in the median, and by about 0.3 e at most, in perchlorates, where our DFT code's match a calculation with all the electrons."}, "notes": ["Sites are numbered by element in the order of the structure's list, and are given only where an element's atoms differ by 0.05 e or more.", "A Bader charge is not an oxidation state: in a salt it's usually smaller, and in an alloy it also counts how the atoms share the space.", "Our own script averages the atoms' charges, and gives any maximum of the density on a bond between two like atoms of a non-metal or metalloid to those atoms.", "Electrons between the atoms, as in an electride, count as an atom's unless the density has a maximum there.", "The values leave out spin–orbit coupling."], "structure": {"cell": {"a": 5.861, "c": 10.635}, "sites": [["La", "4b", 0, 0.5, 0], ["Pt", "2a", 0, 0, 0.054], ["Pt", "2a", 0, 0, 0.5704], ["Pt", "8c", 0.2366, 0.2366, 0.7498], ["Ga", "2a", 0, 0, 0.3496], ["B", "2a", 0, 0, 0.8529]], "relaxed_in": "r²SCAN", "starting_structure": "a calculated one from the Alexandria database"}, "values": {"mean_charges_e": {"La": 1.74, "Pt": -0.74, "Ga": 0.63, "B": 0.33}, "charges_of_unlike_sites_e": {"Pt1": -0.92, "Pt2": -0.97, "Pt3": -0.63}, "mean_basin_volumes_Å3": {"La": 19.4, "Pt": 20.9, "Ga": 11.3, "B": 7.5}}, "ground_state": {"method": "r²SCAN", "program": "our DFT code", "energy_above_hull_meV_per_atom": 37, "magnetic_order": "none"}, "run_times": {"this_property": ["Our DFT code, r²SCAN single point with Bader charges (10 atoms, 600 k-points): 61 s on 4 vCPUs (Intel Xeon)."]}}